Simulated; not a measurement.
{"formula": "Sr2Mg3F10", "space_group": "C2/m", "property": "Bader charges", "method": {"name": "r²SCAN, with Bader's analysis of the density", "program": "our DFT code", "known_error": "In our tests on over 100 crystals, our DFT code's and VASP's mean charges of an element differed by 0.01 e in the median, and by about 0.3 e at most, in perchlorates, where our DFT code's match a calculation with all the electrons."}, "notes": ["A Bader charge is not an oxidation state: in a salt it's usually smaller, and in an alloy it also counts how the atoms share the space.", "Our own script averages the atoms' charges, and gives any maximum of the density on a bond between two like atoms of a non-metal or metalloid to those atoms.", "The remaining notes are on the crystal's structure and ground state.", "The gap of a halide in r²SCAN is typically 25 to 35% too narrow, by our tests."], "values": {"mean_charges_e": {"Sr": 1.75, "Mg": 1.79, "F": -0.89}, "mean_basin_volumes_Å3": {"Sr": 16.6, "Mg": 4.3, "F": 13.6}}, "structure": {"cell": {"a": 18.021, "b": 5.809, "c": 7.476, "beta": 111.17}, "sites": [["Sr", "4i", 0.114, 0, 0.7144], ["Sr", "4i", 0.2196, 0, 0.3238], ["Mg", "4g", 0, 0.2428, 0], ["Mg", "4i", 0.3217, 0, 0.9764], ["Mg", "4i", 0.4248, 0, 0.5429], ["F", "4e", 0.25, 0.25, 0], ["F", "4h", 0, 0.2692, 0.5], ["F", "4i", 0.0105, 0, 0.188], ["F", "4i", 0.2597, 0, 0.707], ["F", "4i", 0.3666, 0, 0.256], ["F", "4i", 0.4808, 0, 0.8173], ["F", "8j", 0.1141, 0.2358, 0.0387], ["F", "8j", 0.1505, 0.256, 0.4734]], "relaxed_in": "r²SCAN", "starting_structure": "a calculated one from the Alexandria database"}, "ground_state": {"method": "r²SCAN", "program": "our DFT code", "energy_above_hull_meV_per_atom": 38, "magnetic_order": "none"}, "run_times": {"this_property": ["Our DFT code, r²SCAN single point with Bader charges (30 atoms, 120 k-points): 14 s on 16 vCPUs (AMD EPYC)."]}}